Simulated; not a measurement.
{"formula": "Y2ZrO5", "space_group": "Pnma", "property": "lattice thermal conductivity", "of": {"temperature_K": 600}, "method": {"name": "the phonons' Boltzmann equation with three-phonon, four-phonon and isotope scattering, and wave-like tunnelling between branches, on forces from r²SCAN", "program": "The DFT code, phono3py 4.13 and FourPhonon 1.3, with our own scripts for the force constants", "known_error": "In our test of r²SCAN near 300 K on 7 crystals with such strongly damped phonons, it was typically a factor of 1.4 from the measured value, and mostly too low."}, "notes": ["The crystal is taken as perfectly ordered, and any mixing of its elements on one kind of site, as in a solid solution, would usually lower the conductivity, and greatly if their masses differ widely.", "The conductivity is a mean over directions, for the perfect lattice as it is at 0 K, whether or not that survives to this temperature.", "The force constants were fitted to the forces in 46 randomly displaced supercells, with Born charges found by perturbation theory with r²SCAN.", "The strongest bonds set the cubic forces' share, which says little of a loosely held atom.", "The carriers' medians are weighted by the heat that each mode carries, and that of the free path needn't be the product of the other two. These medians follow whichever modes still carry the heat, so more scattering can raise them.", "Branches are counted from the lowest at each wavevector.", "The phonons' mesh has 175 wavevectors, and a listed mode's share of the heat is that of all its equivalent wavevectors together. The modes nearest Γ also stand for the longer waves that the mesh misses, so their shares, and those of the lowest frequencies, depend on the mesh.", "Tunnelling between branches is in the conductivity, and is left out of the shares of the heat and of the medians.", "The grains' walls are taken to scatter every phonon. The values by axis within one grain have the bulk crystal's tunnelling.", "Wavevectors q are in the reciprocal axes of the conventional cell.", "The remaining notes are on the crystal's structure and ground state.", "The gap in r²SCAN is typically 20 to 30% too narrow, by our tests."], "caution": "Some of these results are doubtful; see the notes after them.", "values": {"conductivity_W_per_m_K": 3.6, "conductivity_by_axis_W_per_m_K": {"a": 3.2, "b": 4.1, "c": 3.6}, "isotopically_pure_conductivity_W_per_m_K": 3.7, "conductivity_in_100_nm_grains_W_per_m_K": 3.1, "conductivity_by_axis_within_one_100_nm_grain_W_per_m_K": {"a": 2.6, "b": 3.6, "c": 3.1}, "frequency_below_which_heat_is_carried_in_100_nm_grains_cm-1": {"50%": 93, "90%": 245}, "percent_of_heat_by_the_lowest_three_branches_in_100_nm_grains": 55, "lattice_thermal_diffusivity_mm2_per_s": 1.1, "isochoric_heat_capacity_MJ_per_m3_K": 3.29, "heat_carriers": {"median_free_path_nm": 15, "median_speed_km_per_s": 3.7, "median_lifetime_ps": 3.6, "percent_of_heat_capacity_that_carries_half_the_heat": 0.6}, "frequency_below_which_heat_is_carried_cm-1": {"50%": 81, "90%": 216}, "percent_of_heat_by_frequency_cm-1": {"0 to 50": 21, "50 to 100": 45, "100 to 150": 14, "150 to 200": 9, "200 to 250": 4, "250 to 300": 1, "300 to 350": 1, "350 to 400": 1, "over 400": 4}, "percent_of_heat_by_branch": {"1": 21, "2": 26, "3": 16, "4": 5, "5": 3, "6": 3, "7 to 96": 27}, "modes_that_carry_the_most_heat": [{"branch": 3, "at": "q = (0, 1/5, 0)", "equivalent_wavevectors": 2, "frequency_cm-1": 81, "speed_km_per_s": 7.7, "lifetime_ps": 7.3, "percent_of_heat": 4.6}, {"branch": 3, "at": "q = (1/5, 0, 0)", "equivalent_wavevectors": 2, "frequency_cm-1": 48, "speed_km_per_s": 6.6, "lifetime_ps": 14, "percent_of_heat": 3.9}, {"branch": 2, "at": "q = (1/5, 1/5, 1/7)", "equivalent_wavevectors": 8, "frequency_cm-1": 61, "speed_km_per_s": 3.9, "lifetime_ps": 8.7, "percent_of_heat": 3.6}, {"branch": 2, "at": "q = (1/5, 0, 0)", "equivalent_wavevectors": 2, "frequency_cm-1": 28, "speed_km_per_s": 4.0, "lifetime_ps": 29, "percent_of_heat": 3.0}, {"branch": 1, "at": "q = (0, 0, 1/7)", "equivalent_wavevectors": 2, "frequency_cm-1": 32, "speed_km_per_s": 3.9, "lifetime_ps": 24, "percent_of_heat": 2.9}, {"branch": 3, "at": "q = (1/5, 0, 1/7)", "equivalent_wavevectors": 4, "frequency_cm-1": 72, "speed_km_per_s": 6.1, "lifetime_ps": 5.8, "percent_of_heat": 2.8}, {"branch": 3, "at": "q = (0, 0, 1/7)", "equivalent_wavevectors": 2, "frequency_cm-1": 54, "speed_km_per_s": 6.7, "lifetime_ps": 7.8, "percent_of_heat": 2.7}, {"branch": 4, "at": "q = (0, 1/5, 1/7)", "equivalent_wavevectors": 4, "frequency_cm-1": 95, "speed_km_per_s": 6.8, "lifetime_ps": 3.4, "percent_of_heat": 2.5}], "heat_capacity_weighted_anharmonic_linewidth_percent_of_frequency": 4.2, "cubic_forces_at_classical_thermal_displacements_percent_of_harmonic": 16, "four_phonon_percent_of_heat_carrying_phonons_scattering": 8, "tunnelling_percent_of_conductivity": 25}, "structure": {"cell": {"a": 9.63, "b": 6.559, "c": 5.972}, "sites": [["Y", "8d", 0.1747, 0.0015, 0.0176], ["Zr", "4c", 0.0055, 0.25, 0.5611], ["O", "4c", 0.004, 0.25, 0.9421], ["O", "4c", 0.1843, 0.25, 0.3331], ["O", "4c", 0.2926, 0.25, 0.8117], ["O", "8d", 0.0949, 0.5283, 0.6538]], "relaxed_in": "r²SCAN", "starting_structure": "a calculated one from the Alexandria database"}, "ground_state": {"method": "r²SCAN", "program": "dft", "energy_above_hull_meV_per_atom": 30, "magnetic_order": "none"}, "notes_on_the_results": {"notes": ["The conductivity would be 6% higher without four-phonon scattering, and unchanged in the relaxation-time approximation.", "Our own correction for the longest sound waves, which phono3py's mesh samples poorly, gives 13% of the conductivity.", "Tunnelling isn't calculated again for the mean values without four-phonon scattering, with one isotope of each element and in grains, but is held at 0.91 W/(m K).", "By the fitted force constants, the lowest optical mode at Γ is 75 cm⁻¹, with 92% of its kinetic energy on Y; and the lowest mode of the waves that double the cell, at q = (1/2, 0, 0), is 66 cm⁻¹, moving the atoms mostly along c, with 58% of its kinetic energy on Y, 23% on Zr and 19% on O.", "At 600 K its phonons are strongly damped. Heat then also shifts their frequencies, which is left out, and can change the value by a third or more.", "A separate calculation of its harmonic spectrum, by frozen waves, found no imaginary mode at its own wavevectors."]}, "run_times": {"this_property": ["Drawing of randomly displaced supercells: 4 s on 4 vCPUs (AMD EPYC).", "r²SCAN single point, 3 runs: from 14 s (96 atoms, 4 k-points) to 46 s (160 atoms, 6 k-points) on 16 vCPUs, summing to 80 s.", "r²SCAN single point, 2 runs (160 atoms): 3 s (4 k-points) and 3 s (6 k-points) on one H100 GPU.", "r²SCAN single point, 45 runs: from 13 s (128 atoms, 1 k-point) to 2.5 min (160 atoms, 4 k-points) on 4 vCPUs, summing to 42 min.", "r²SCAN DFPT permittivity and Born charges with their ground state (32 atoms, 24 k-points, further k-points of its own for the field's response): 42 s on 4 vCPUs (AMD EPYC 9R45).", "phono3py and FourPhonon, phonon Boltzmann transport with three-phonon scattering and randomly sampled four-phonon processes, after a fit of force constants to given forces (32 atoms, 175 three-phonon q-points): 7.4 min on 16 vCPUs (Intel Xeon).", "Together these used 5.2 vCPU-hours and 6 s of an H100."]}}